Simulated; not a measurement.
{"title": "Infrared bands before and after a step. SbH₃(g) → SbH₂* + H*, at the two atoms of one dimer (bare Ge and bare Ge) on otherwise H-covered Si(001)-2×1", "sort": "dissociative adsorption", "process": "epitaxy on Si from the vapour, or its doping, pretreatment or contamination", "equation": "SbH₃(g) → SbH₂* + H*", "surface": "H-covered Si(001)-2×1: rows of dimers, eight to a cell. Each dangling bond bears H, except at the reacting site. The site is the two atoms of one dimer (Ge and Ge), which are bare. What it costs to uncover a site isn't counted. In the equation, * marks a group on the surface.", "molecules": ["stibine"], "series": [{"series": "dissociative adsorption, as the reaction changes (crystal: Si; face: (001)-2×1; cover of the other sites: H; at the two atoms of one dimer (bare Ge and bare Ge))", "what_changes": "the reaction", "here": "SbH₃(g) → SbH₂* + H*"}, {"series": "dissociative adsorption, as the site's atoms change (reaction: SbH₃(g) → SbH₂* + H*; crystal: Si; face: (001)-2×1; cover of the other sites: H; site: the two atoms of one dimer)", "what_changes": "the site's atoms", "here": "at the two atoms of one dimer (bare Ge and bare Ge)"}, {"series": "dissociative adsorption, as the cover of the other sites changes (reaction: SbH₃(g) → SbH₂* + H*; crystal: Si; face: (001)-2×1; at the two atoms of one dimer (bare Ge and bare Ge))", "what_changes": "the cover of the other sites", "here": "H"}], "method": {"structures": "The slab has 7 atomic layers, and was built at the bulk's r²SCAN+rVV10 lattice constants. Its lowest two layers are held, as is the underside's ending of H. The top's reconstruction and cover were chosen, and weren't tested against others. A learned potential (or in a few steps a rule) proposed the step's product, and r²SCAN+rVV10 in our DFT code relaxed it and the surface before the step. Lower forms may exist. The periodic cell is 15.37 by 15.37 Å at 90°, with about 10 Å of vacuum along z. For this record each method relaxed all but the 64 held atoms again, in that same cell, by our quasi-Newton optimiser on VASP's forces, to 0.015 eV/Å unless a doubt says otherwise.", "dft": "Plane-wave PAW DFT in VASP 6.6.1, with a cutoff of 520 eV, the single k-point (0.25, 0.25), Gaussian smearing of 0.02 eV, a dipole correction, and no spin unless a note says so. A value is r²SCAN+rVV10's unless it names another method.", "vibrations": "Each method's force constants are from central differences of its forces, at ±0.03 Å, or ±0.015 Å for an H on C, N, O, F or another H. Only the atoms whose positions are listed move: the added and the reacting groups, some other groups whose bond to H the step stretches, shortens or turns, and some of the atoms that hold them. The others are held in place, and atoms that a translation of the slab relates share their constants.", "bands": "A band gathers nearby modes with one assignment, and gives their summed intensity and their mean wavenumber, weighted by the intensities of r²SCAN+rVV10's modes. Another method's modes, and those with every moving H replaced by D, are matched by overlap, and left out where that is poor. Modes under 300 cm⁻¹ aren't given, nor the slab's own, nor most that are dark because like groups move out of phase. A band's coupling is the kinetic energy that the held neighbours would have as free masses, as a share of its own. It's stated from 4%, where the band is less sure, and the band is left out from 8%, or from 30% for a ligand's own motion. Some that are given still lie among the slab's own phonons, and would mix with them.", "assignments": "Our code makes the assignments, by each bond's share of the potential energy and the bends' kinetic energies. Shares are rough for bends, and for bonds in a ring or a bridge, so a name with a share under half is unsure too. “On” lists a group's bonded neighbours, and a dash says nothing of a bond's order. A force constant is the Cartesian one between the bond's two atoms, along the bond, and not a valence one.", "intensities": "An intensity is the usual double-harmonic one, per mole of cells, for only the named directions of the field. The normal one is from the slope of the whole cell's dipole, so it includes the slab's screening, and is that for a field in the vacuum. That slope is found from the forces in fields of ±0.1 V/Å. The in-plane one sums both directions, from PBEsol's Born charges by perturbation theory, with no dipole correction. These are rough on so few k-points, and what their sum misses zero by is taken off the slab's own heavy atoms. ", "anharmonicity": "“With anharmonicity” is an estimate for stretches of H, which takes each bond as a Morse oscillator whose exponent is from DFT's forces at ±0.06 Å, with one exponent for all of a carbon's H. It's rough for hydrogen-bonded groups."}, "known_errors": ["Against 31 measured bands of groups on semiconductors, r²SCAN+rVV10's wavenumbers (with anharmonicity for stretches of H, and otherwise harmonic) are a median 0.6% off, or 12 cm⁻¹, with 12 too high. 30 are within 6%, and the worst is 7% off. Of 23 differences of 20 cm⁻¹ or more between like bands, 23 have the right sign, and their median error is 30%. That passed our marks, which were a median of 2.5%, nine in ten within 6%, four signs in five, and differences to 50%.", "Intensities weren't checked on surfaces. In 21 measured bands of 8 small gases, r²SCAN+rVV10's are a median 18% off, and lie between 0.7 and 1.6 times the measured ones, which are themselves unsure by 10 to 20%.", "On 10 structures, letting one more shell of atoms move moved the bands above 1200 cm⁻¹ by a median of under 0.1% (at most 0.9%), and moved or split the lower ones by a median 0.7% (at most 7.4%). The former's intensities of over 10 km/mol changed by a median of under 1% (at most 87%).", "On 10 structures, a cutoff of 800 eV with finer grids (or on a metal a finer k-mesh and semicore shells) moved the bands above 1200 cm⁻¹ by a median 0.4% (at most 0.9%), and moved or split the lower ones by a median 0.2% (at most 2.1%). The former's intensities of over 10 km/mol changed by a median 3% (at most 25%).", "Wavenumbers are unscaled, and are for this one structure at rest, with its periodic images moving in phase. Overtones, Fermi resonances, line widths, temperature, other conformers and sites, and coupling to groups that are held are all left out."], "after_the_step": {"moving_atoms": "Ge₂SbH₃", "modes_given": "8 of 18", "bands": [{"assignment": "Ge–H stretch of GeH on Ge and two Si", "at": "Ge11", "modes": 1, "harmonic_per_cm": {"r²SCAN+rVV10": 2061, "rev-vdW-DF2": 1971, "PBEsol": 2002}, "with_anharmonicity_per_cm": 1979, "harmonic_with_D_per_cm": 1467, "normal_intensity_km_per_mol": {"r²SCAN+rVV10": 22, "rev-vdW-DF2": 21, "PBEsol": 17}, "in_plane_intensity_km_per_mol": {"PBEsol": 35}, "bond_Å": {"r²SCAN+rVV10": 1.541, "rev-vdW-DF2": 1.555, "PBEsol": 1.548}, "force_constant_eV_per_Å2": 15.0}, {"assignment": "Sb–H stretch of SbH₂ on Ge", "at": "Sb159", "modes": 2, "harmonic_per_cm": {"r²SCAN+rVV10": 1930, "rev-vdW-DF2": 1847, "PBEsol": 1874}, "range_per_cm": [1927, 1933], "with_anharmonicity_per_cm": 1857, "harmonic_with_D_per_cm": 1370, "normal_intensity_km_per_mol": {"r²SCAN+rVV10": 11, "rev-vdW-DF2": 10, "PBEsol": 4.8}, "in_plane_intensity_km_per_mol": {"PBEsol": 230}, "bond_Å": {"r²SCAN+rVV10": 1.721, "rev-vdW-DF2": 1.741, "PBEsol": 1.733}, "force_constant_eV_per_Å2": 13.5}, {"assignment": "scissor of SbH₂ on Ge", "at": "Sb159", "modes": 1, "harmonic_per_cm": {"r²SCAN+rVV10": 816, "rev-vdW-DF2": 785, "PBEsol": 778}, "harmonic_with_D_per_cm": 579, "normal_intensity_km_per_mol": {"r²SCAN+rVV10": 0.2, "rev-vdW-DF2": 0.1, "PBEsol": 0.0}, "in_plane_intensity_km_per_mol": {"PBEsol": 40}}, {"assignment": "bend of GeH on Ge and two Si", "at": "Ge11", "modes": 2, "harmonic_per_cm": {"r²SCAN+rVV10": 572, "rev-vdW-DF2": 539, "PBEsol": 540}, "range_per_cm": [562, 577], "harmonic_with_D_per_cm": 408, "normal_intensity_km_per_mol": {"r²SCAN+rVV10": 0.5, "rev-vdW-DF2": 0.5, "PBEsol": 0.4}, "in_plane_intensity_km_per_mol": {"PBEsol": 640}}, {"assignment": "rock of SbH₂ on Ge", "at": "Sb159", "modes": 1, "harmonic_per_cm": {"r²SCAN+rVV10": 517, "rev-vdW-DF2": 491, "PBEsol": 492}, "harmonic_with_D_per_cm": 370, "normal_intensity_km_per_mol": {"r²SCAN+rVV10": 2.4, "rev-vdW-DF2": 1.2, "PBEsol": 0.7}, "in_plane_intensity_km_per_mol": {"PBEsol": 25}}, {"assignment": "wag of SbH₂ on Ge", "at": "Sb159", "modes": 1, "harmonic_per_cm": {"r²SCAN+rVV10": 505, "rev-vdW-DF2": 482, "PBEsol": 474}, "harmonic_with_D_per_cm": 363, "normal_intensity_km_per_mol": {"r²SCAN+rVV10": 12, "rev-vdW-DF2": 13, "PBEsol": 12}, "in_plane_intensity_km_per_mol": {"PBEsol": 49}}], "agreement": "rev-vdW-DF2's wavenumbers lie a mean 4.6% below r²SCAN+rVV10's, and it agrees on the order of 3 of 3 pairs of bands 20 to 200 cm⁻¹ apart. PBEsol's wavenumbers lie a mean 4.5% below r²SCAN+rVV10's, and it agrees on the order of 3 of 3 pairs of bands 20 to 200 cm⁻¹ apart.", "positions_Å": "Ge11 8.37 7.69 13.76; Ge12 10.86 7.68 13.78; Sb159 11.81 7.70 16.25; H160 7.81 7.69 15.20; H161 10.84 6.33 16.64; H162 13.10 6.66 15.79"}, "difference_spectrum": {"about": "r²SCAN+rVV10's harmonic spectrum of the moving groups alone, after the step less before, for a field along the normal, with Gaussian lines 20 cm⁻¹ wide at half height. These are its largest peaks above 950 cm⁻¹ that come from the bands given, each as the km/mol of one line of the same height. A band that only shifts makes a loss beside a gain, though one of the two can be too low or too weak to be listed. Gases aren't included. Nor are any groups that were held, whose intensities can change by as much or more, as an adsorbate screens or turns them.", "peaks": [{"per_cm": 2061, "gain": 22, "mostly": "Ge–H stretch of GeH on Ge and two Si"}, {"per_cm": 1933, "gain": 10, "mostly": "Sb–H stretch of SbH₂ on Ge"}]}, "notes": ["In PBEsol's structure after the step, bonds point up to 27° away from their directions in r²SCAN+rVV10's (most of all Sb159–H161), so the two methods' values are for different conformers.", "No bands were calculated before the step, where the reacting site has only bare atoms."], "run_times": ["r²SCAN+rVV10 relaxation in VASP, after a rough warm-up in PBEsol (162 atoms): 1,824 s on 32 vCPUs (AMD EPYC).", "r²SCAN+rVV10 force constants and dipole derivatives by finite differences in VASP, after a rough warm-up in PBEsol, 2 runs (162 atoms): 7,578 to 12,076 s each on 32 vCPUs (AMD EPYC).", "r²SCAN+rVV10 forces in two fields along the normal in VASP, after a rough warm-up in PBEsol (162 atoms): 1,236 s on 32 vCPUs (AMD EPYC).", "rev-vdW-DF2 relaxation in VASP, after a rough warm-up in PBEsol (162 atoms): 2,012 s on 16 vCPUs (AMD EPYC).", "rev-vdW-DF2 force constants and dipole derivatives by finite differences in VASP, after a rough warm-up in PBEsol (162 atoms): 15,368 s on 16 vCPUs (AMD EPYC).", "rev-vdW-DF2 forces in two fields along the normal in VASP, after a rough warm-up in PBEsol (162 atoms): 1,246 s on 16 vCPUs (AMD EPYC).", "PBEsol relaxation in VASP, after a rough warm-up in PBEsol (162 atoms): 2,546 s on 16 vCPUs (AMD EPYC).", "PBEsol force constants and dipole derivatives by finite differences in VASP, after a rough warm-up in PBEsol (162 atoms): 5,482 s on 16 vCPUs (AMD EPYC).", "PBEsol Born charges by perturbation theory in VASP, after a rough warm-up in PBEsol (162 atoms): 2,736 s on 16 vCPUs (AMD EPYC).", "PBEsol forces in two fields along the normal in VASP, after a rough warm-up in PBEsol (162 atoms): 832 s on 16 vCPUs (Intel Xeon)."]}